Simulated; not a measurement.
{"formula": "C18S2F10", "space_group": "P-1", "property": "electric field gradients and quadrupole couplings", "method": {"name": "r²SCAN+rVV10", "program": "dft", "known_error": "In our tests on 74 crystals, 83 quadrupole couplings of various elements lay typically 10% from the measured ones, and within 25% four times in five, though small ones can be far off."}, "notes": ["The gradients are for atoms at rest. Vzz is the tensor's principal value of largest size. A coupling is the size of eQVzz/h, for the isotope's tabulated quadrupole moment Q (Stone, IAEA, INDC(NDS)-0833, 2021). A site's number counts its element's sites in the structure's order.", "The remaining notes are on the crystal's structure and ground state.", "In a crystal of molecules, the gap in r²SCAN+rVV10 was typically 35 to 45% narrower than by G₀W₀ in our tests."], "caution": "Some of these results are doubtful; see the notes after them.", "structure": {"cell": {"a": 7.569, "b": 7.689, "c": 12.99, "alpha": 84.34, "beta": 87.32, "gamma": 70.19}, "sites": [["C", "2i", 0.0176, 0.317, 0.0335], ["C", "2i", 0.066, 0.6008, 0.0595], ["C", "2i", 0.0869, 0.4149, 0.0961], ["C", "2i", 0.1396, 0.205, 0.617], ["C", "2i", 0.1625, 0.0217, 0.6527], ["C", "2i", 0.1767, 0.3664, 0.1957], ["C", "2i", 0.2091, 0.3101, 0.6735], ["C", "2i", 0.2175, 0.5184, 0.229], ["C", "2i", 0.228, 0.2019, 0.2607], ["C", "2i", 0.2526, 0.9444, 0.745], ["C", "2i", 0.2985, 0.2329, 0.7659], ["C", "2i", 0.3037, 0.5065, 0.3225], ["C", "2i", 0.3165, 0.1893, 0.3533], ["C", "2i", 0.3229, 0.0475, 0.8043], ["C", "2i", 0.3551, 0.3409, 0.3845], ["C", "2i", 0.4134, 0.0041, 0.9038], ["C", "2i", 0.4497, 0.1602, 0.9355], ["C", "2i", 0.4677, 0.8436, 0.9712], ["S", "2i", 0.1507, 0.7156, 0.143], ["S", "2i", 0.3803, 0.3538, 0.8469], ["F", "2i", 0.0295, 0.1405, 0.0602], ["F", "2i", 0.0484, 0.2788, 0.5296], ["F", "2i", 0.0953, 0.9214, 0.5981], ["F", "2i", 0.1844, 0.4865, 0.6404], ["F", "2i", 0.1971, 0.0504, 0.2362], ["F", "2i", 0.2664, 0.7692, 0.7746], ["F", "2i", 0.3361, 0.6533, 0.3534], ["F", "2i", 0.3656, 0.0309, 0.4138], ["F", "2i", 0.4402, 0.3247, 0.4737], ["F", "2i", 0.4451, 0.6868, 0.9474]], "relaxed_in": "r²SCAN+rVV10", "starting_structure": "a measured one from the Crystallography Open Database"}, "values": {"sites": {"C1": {"Vzz_1e21_V_per_m2": 4.05, "asymmetry": 0.6}, "C2": {"Vzz_1e21_V_per_m2": -1.7, "asymmetry": 0.49}, "C3": {"Vzz_1e21_V_per_m2": 0.94, "asymmetry": 0.69}, "C4": {"Vzz_1e21_V_per_m2": 4.04, "asymmetry": 0.54}, "C5": {"Vzz_1e21_V_per_m2": 4.0, "asymmetry": 0.47}, "C6": {"Vzz_1e21_V_per_m2": 0.77, "asymmetry": 0.62}, "C7": {"Vzz_1e21_V_per_m2": 4.05, "asymmetry": 0.47}, "C8": {"Vzz_1e21_V_per_m2": -1.63, "asymmetry": 0.44}, "C9": {"Vzz_1e21_V_per_m2": 4.04, "asymmetry": 0.56}, "C10": {"Vzz_1e21_V_per_m2": 4.04, "asymmetry": 0.55}, "C11": {"Vzz_1e21_V_per_m2": -1.65, "asymmetry": 0.4}, "C12": {"Vzz_1e21_V_per_m2": 4.05, "asymmetry": 0.47}, "C13": {"Vzz_1e21_V_per_m2": 4.13, "asymmetry": 0.43}, "C14": {"Vzz_1e21_V_per_m2": 0.74, "asymmetry": 0.68}, "C15": {"Vzz_1e21_V_per_m2": 3.97, "asymmetry": 0.56}, "C16": {"Vzz_1e21_V_per_m2": 0.98, "asymmetry": 0.66}, "C17": {"Vzz_1e21_V_per_m2": -1.68, "asymmetry": 0.52}, "C18": {"Vzz_1e21_V_per_m2": 4.04, "asymmetry": 0.6}, "S1": {"Vzz_1e21_V_per_m2": 20.1, "asymmetry": 0.99, "isotope": "33S", "quadrupole_coupling_size_MHz": 33.8, "highest_NQR_line_MHz": 19.5}, "S2": {"Vzz_1e21_V_per_m2": 20.1, "asymmetry": 0.99, "isotope": "33S", "quadrupole_coupling_size_MHz": 33.8, "highest_NQR_line_MHz": 19.5}, "F1": {"Vzz_1e21_V_per_m2": 28.1, "asymmetry": 0.17}, "F2": {"Vzz_1e21_V_per_m2": 28.8, "asymmetry": 0.17}, "F3": {"Vzz_1e21_V_per_m2": 29.2, "asymmetry": 0.15}, "F4": {"Vzz_1e21_V_per_m2": 28.7, "asymmetry": 0.13}, "F5": {"Vzz_1e21_V_per_m2": 28.6, "asymmetry": 0.18}, "F6": {"Vzz_1e21_V_per_m2": 28.6, "asymmetry": 0.17}, "F7": {"Vzz_1e21_V_per_m2": 28.8, "asymmetry": 0.14}, "F8": {"Vzz_1e21_V_per_m2": 29.0, "asymmetry": 0.15}, "F9": {"Vzz_1e21_V_per_m2": 28.9, "asymmetry": 0.17}, "F10": {"Vzz_1e21_V_per_m2": 28.1, "asymmetry": 0.17}}}, "ground_state": {"method": "r²SCAN+rVV10", "program": "dft", "energy_above_hull_meV_per_atom": 278, "magnetic_order": "none"}, "notes_on_the_results": {"notes": ["By Löwdin's projections, S1's p orbital along the axis of Vzz holds 0.93 electrons, and the two across it 1.52 each on average; S2's p orbital along the axis of Vzz holds 0.93 electrons, and the two across it 1.51 each on average. These counts move charge from anions to cations, so they compare only between sites with like neighbours, and to about 0.03 electron. In our tests such counts followed large changes of a gradient, but not always those of about 10%.", "Where the asymmetry is near 1, Vzz's sign and axis say little."]}, "run_times": {"this_property": ["r²SCAN+rVV10 single point with electric field gradients (60 atoms, 60 k-points): 41 s on 16 vCPUs (Intel Xeon).", "r²SCAN+rVV10 single point (60 atoms, 60 k-points): 52 s on 16 vCPUs (Intel Xeon).", "Together these used 25 vCPU-minutes."]}}